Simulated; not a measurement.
{"step": "MoNI* → MoN* + I*", "face": "β-Mo₂N(001)", "about": "Part of a network of reactions for the thermal atomic layer deposition of Mo2N on itself. The slab was cut from the crystal at rev-vdW-DF2's lattice (a = 4.244, c = 7.987 Å), and is 10.3 Å thick, with its lowest 67% of atoms held and Mo and N outermost. In rev-vdW-DF2 it had the lowest surface energy of 12 endings with the film's own formula, of 8 low-index faces that aren't polar, each in its smallest cell. In rev-vdW-DF2's tests of this slab with Cl, CO and an adatom, a finer k-mesh than the energies' moved an energy of adsorption by up to 0.03 eV (1.3%), a wider cell (where the site was the same) by 0.01 eV (0.4%), and more held layers by 0.01 eV (0.6%), where the percentages are of those energies' mean size. In rev-vdW-DF2 3.5% of the bulk crystal's phonon modes are imaginary, down to 125i cm⁻¹, so it may distort, though this slab didn't. By that functional's static energies this ending would take up more N wherever the film is stable, so a lone fragment here binds to a face that would probably be partly covered. Vibrations are taken on a rigid slab, so by the reduced mass the stretch of a bond to one of its N, other than H's, can be a quarter or more too low. The film is taken to be this form of the crystal, though it may grow in another, or be amorphous.", "method": "Plane-wave PAW DFT in our DFT code. rev-vdW-DF2 made the structures and vibrations, from starts that learned potentials proposed, and r²SCAN+rVV10, optB88-vdW and RPBE are single points on those structures. optB88-vdW is close kin to rev-vdW-DF2, so their agreement shows little, and RPBE has no dispersion, so it binds large fragments too weakly. A star marks what is adsorbed. Each fragment is alone in its cell on a clean face, where a film that grows is crowded and rough. Energies are electronic, with no zero-point energy unless they say so. The slab is Mo72N36, with its lowest 72 atoms held, in a cell of 1.08 nm² by 25 Å, with a dipole correction. Its k-mesh is 2×2 shifted for structures and 3×3 shifted for energies, which are extrapolated from a Gaussian smearing of 0.2 eV. Each energy had a search for lower electronic states. rev-vdW-DF2's also tested for a magnet, and the other methods have spin only where it found one. Wavenumbers are with the slab held still, so by the reduced mass the stretch of a bond to one of its atoms is too low, by up to about half where that atom is much the lighter. Reactants and products are each at their lowest found, and apart, from runs that aren't among those timed here. Atoms count as bonded within 1.22 times the sum of their covalent radii plus 0.1 Å, and hollows of different stacking aren't told apart.", "search": "The learned potential PET-MAD began 18 scans and 40 guesses with the bonds half made, and refined the lowest, which it also tried at 24 other places. Another learned potential climbed from 32 copies of the lowest tops. DFT tried 4 of the lowest paths, and a lower one may exist. Moves between sites and conformers are taken to be faster than the step. One calculator jumped between all these structures, which is the likely cause of any warning on its trajectory's energy.", "known_errors": ["Against 15 barriers of small molecules on Ru, Rh, Ir and NiAl, derived from measurements (three are those of functionals that match molecular beams, one of them RPBE), the mean absolute error was 0.41 eV (46% of the mean size) in rev-vdW-DF2, 0.50 (55%) in r²SCAN+rVV10, 0.35 (39%) in optB88-vdW and 0.16 (18%) in RPBE. On average rev-vdW-DF2 put the 7 from the gas 0.56 eV (77%) too low, the 5 splittings on the surface 0.29 eV (31%) too low and the 3 recombinations 0.28 eV (22%) too high. In rev-vdW-DF2, 29 differences between them of over 0.2 eV (0.87 on average) were 58% off, and 86% had the right sign. So rev-vdW-DF2 missed our pass mark (0.2 eV and 25%, with differences under 50% off and 85% right in sign). RPBE met it. Trends between faces are barely tested. No measured case had a halogen, a precursor or a large ligand, or was on Mo or a silicide.", "In all 26 whole reactions that were checked against tabulated enthalpies (of metal halides, carbonyls and RuO₄), all four methods put the way from the gaseous precursor to the film too far uphill, by a mean 1.6 to 1.9 eV a molecule (47% to 57% of the mean size). Their spread doesn't show this error, and how it's shared among the steps is unknown.", "A random 162 steps were searched again on PET-MAD alone, about three times as hard and from another seed. In rev-vdW-DF2 its top was over 0.1 eV lower (about 14% of a typical barrier) in 24, and that much higher in 11. Only 10 of the lower ones were converged saddles that lead to the products, and those were at most 0.5 eV lower.", "As a test of the program alone, VASP made r²SCAN+rVV10 single points on the same structures for 1099 steps of smaller fragments without spin. Its barriers differed from our DFT code's by a mean 0.004 eV (0.6% of their mean size), and by at most 0.03."], "outcome": "The top is a saddle that was converged on DFT's forces, with a negative curvature along its mode. DFT relaxations from its two sides gave the structures before and after it. Those could stop at 0.05 eV/Å, so either may be a shelf and no true minimum.", "top_above_the_reactants_eV": {"rev-vdW-DF2": 0.22, "r²SCAN+rVV10": 0.27, "optB88-vdW": 0.23, "RPBE": 0.33, "range": "0.11 eV, 42% of their mean size (0.05 eV without RPBE)"}, "reaction_energy_eV": {"rev-vdW-DF2": 0.11, "r²SCAN+rVV10": 0.21, "optB88-vdW": 0.13, "RPBE": 0.45, "range": "0.34 eV, 151% of their mean size (0.10 eV without RPBE)", "signs": "agree"}, "rates": {"about": "By transition-state theory, at kT/h over the highest in free energy of the top and the two sides, with no tunnelling, diffusion or count of equivalent paths. Where two fragments meet, a constant is per site, and is to be multiplied by both coverages. The adsorbate's atoms vibrate harmonically on a rigid slab, with imaginary modes and those under 50 cm⁻¹ raised to that, which understates the entropy of what is loosely bound.", "°C": [200, 300, 400], "forward": {"rev-vdW-DF2_zero_point_change_to_the_top_eV": -0.01, "rev-vdW-DF2_prefactor_over_the_top_at_300_°C_per_s": "2.3e+12", "log10_rate_constant_per_s": {"rev-vdW-DF2": [10.1, 10.5, 10.8], "r²SCAN+rVV10": [9.5, 10.0, 10.4], "optB88-vdW": [10.0, 10.4, 10.7], "RPBE": [8.3, 9.2, 9.9], "range": [1.8, 1.3, 0.9], "range_without_RPBE": [0.6, 0.5, 0.4]}}, "backward": {"rev-vdW-DF2_zero_point_change_to_the_top_eV": 0.0, "rev-vdW-DF2_prefactor_over_the_top_at_300_°C_per_s": "2.0e+12", "log10_rate_constant_per_s": {"rev-vdW-DF2": [11.1, 11.3, 11.5], "r²SCAN+rVV10": [11.6, 11.7, 11.8], "optB88-vdW": [11.3, 11.5, 11.6], "RPBE": [13.0, 13.1, 13.1], "range": [1.9, 1.8, 1.6], "range_without_RPBE": [0.5, 0.4, 0.3]}}}, "in_rev-vdW-DF2": {"apart": {"MoNI*": "Mo to 4 Mo; I to 1 Mo; N to 1 Mo", "MoN*": "Mo to 4 Mo; N to 2 Mo", "I*": "I to 4 Mo"}, "along_the_path": {"before": {"eV_against_the_top_on_the_structures_mesh": -0.23, "parting_Mo1–I2_Å": 2.79, "bonded": "Mo to 4 Mo; I to 1 Mo; N to 1 Mo"}, "top": {"eV_against_the_top_on_the_structures_mesh": 0.0, "parting_Mo1–I2_Å": 3.54, "bonded": "Mo to 4 Mo; I to 3 Mo; N to 1 Mo"}, "after": {"eV_against_the_top_on_the_structures_mesh": -0.02, "parting_Mo1–I2_Å": 4.06, "bonded": "Mo to 4 Mo; I to 4 Mo; N to 1 Mo"}}, "at_the_top": {"bonds_to_the_slab_Å": {"Mo1–Mo(s)": [2.67, 2.67, 2.76, 2.89], "I2–Mo(s)": [2.83, 3.23, 3.25], "N3–Mo(s)": [2.01]}, "own_bonds_Å": {"Mo1–N3": 1.75}, "bader_charge_e": -0.82, "bader_charges_e": {"Mo1": 0.61, "I2": -0.46, "N3": -0.97}, "work_function_eV": {"clean": 4.15, "with_it": 4.28}, "d_band_centre_of_the_bonded_atoms_when_clean_eV": -0.32, "largest_move_of_a_slab_atom_Å": 0.15, "wavenumbers_cm-1": "27i 31 104 110 120 175 278 463 830", "structure_Å": "Mo1 0.00 0.00 1.57; I2 -2.48 -2.47 2.11; N3 1.23 1.22 1.77; Mo(s) 1.51 1.49 -0.20; Mo(s) -1.51 -1.51 -0.37; Mo(s) -1.38 1.43 -0.21; Mo(s) 1.43 -1.39 -0.22; Mo(s) -1.52 -4.47 -0.26; Mo(s) -4.46 -1.53 -0.25"}}, "notes": ["In RPBE the top lies below the reactants or the products, so the barrier is only the rise to the higher of those."], "run_times": ["a search for a fragment's poses with the learned potential PET-MAD (111 atoms): 685 s on 16 vCPUs (AMD EPYC).", "a search for a step's saddles with the learned potential PET-MAD (111 atoms): 577 s on 16 vCPUs (AMD EPYC).", "rev-vdW-DF2 search for a saddle and its ends in our DFT code, with the learned potential PET-MAD choosing the steps, 2 runs (111 atoms): 568 to 2,647 s each on 16 vCPUs (AMD EPYC, Intel Xeon).", "rev-vdW-DF2 relaxation of a slab in our DFT code (108 atoms): 56 s on 16 vCPUs (AMD EPYC).", "rev-vdW-DF2 single point on a slab in our DFT code, with a search for lower electronic states, 3 runs (108 to 111 atoms): 35 to 1,702 s each on 16 vCPUs (AMD EPYC, Intel Xeon).", "r²SCAN+rVV10 single point on a slab in our DFT code, with a search for lower electronic states, 2 runs (108 to 111 atoms): 332 to 782 s each on 16 vCPUs (Intel Xeon).", "optB88-vdW single point on a slab in our DFT code, with a search for lower electronic states, 2 runs (108 to 111 atoms): 66 to 247 s each on 16 vCPUs (AMD EPYC, Intel Xeon).", "RPBE single point on a slab in our DFT code, with a search for lower electronic states, 2 runs (108 to 111 atoms): 81 to 180 s each on 16 vCPUs (AMD EPYC, Intel Xeon).", "searches for saddles and their ends with a learned potential, and not DFT (111 atoms): 10 s on one shared H100.", "rev-vdW-DF2 force constants of an adsorbate by finite differences in our DFT code (111 atoms): 659 s on 16 vCPUs (Intel Xeon)."]}